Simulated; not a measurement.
{"step": "CHCCHC(C)CHC* → CCHC(C)CHC* + CH*", "face": "Ru(10-11)", "about": "Part of a network of reactions for the thermal atomic layer deposition of Ru on itself. The slab was cut from the crystal at rev-vdW-DF2's lattice (a = 2.711, c = 4.276 Å), and is 6.5 Å thick, with its lowest 50% of atoms held. In rev-vdW-DF2 its surface energy is 10% above that of the lowest face that was tried, (0001). In rev-vdW-DF2's tests of this slab with Cl, CO and an adatom, a finer k-mesh than the energies' moved an energy of adsorption by up to 0.02 eV (1.0%), a wider cell (where the site was the same) by 0.008 eV (0.4%), and more held layers by 0.09 eV (4.8%), where the percentages are of those energies' mean size.", "method": "Plane-wave PAW DFT in our DFT code. rev-vdW-DF2 made the structures and vibrations, from starts that learned potentials proposed, and r²SCAN+rVV10, optB88-vdW and RPBE are single points on those structures. optB88-vdW is close kin to rev-vdW-DF2, so their agreement shows little, and RPBE has no dispersion, so it binds large fragments too weakly. A star marks what is adsorbed. Each fragment is alone in its cell on a clean face, where a film that grows is crowded and rough. Energies are electronic, with no zero-point energy unless they say so. The slab is Ru56, with its lowest 28 atoms held, in a cell of 0.93 nm² by 22.5 Å, with a dipole correction. Its k-mesh is 2×2 shifted for structures and 3×3 for energies, which are extrapolated from a Gaussian smearing of 0.2 eV. Each energy had a search for lower electronic states. rev-vdW-DF2's also tested for a magnet, and the other methods have spin only where it found one. Wavenumbers are with the slab held still, so by the reduced mass the stretch of a bond to one of its atoms is too low, by up to about half where that atom is much the lighter. Reactants and products are each at their lowest found, and apart, from runs that aren't among those timed here. Atoms count as bonded within 1.22 times the sum of their covalent radii plus 0.1 Å, and hollows of different stacking aren't told apart.", "search": "The learned potential PET-MAD began 18 scans and 40 guesses with the bonds half made, and refined the lowest, which it also tried at 24 other places. Another learned potential climbed from 32 copies of the lowest tops. DFT tried 2 of the lowest paths, and a lower one may exist. Moves between sites and conformers are taken to be faster than the step. One calculator jumped between all these structures, which is the likely cause of any warning on its trajectory's energy.", "known_errors": ["Against 15 barriers of small molecules on Ru, Rh, Ir and NiAl, derived from measurements (three are those of functionals that match molecular beams, one of them RPBE), the mean absolute error was 0.41 eV (46% of the mean size) in rev-vdW-DF2, 0.50 (55%) in r²SCAN+rVV10, 0.35 (39%) in optB88-vdW and 0.16 (18%) in RPBE. On average rev-vdW-DF2 put the 7 from the gas 0.56 eV (77%) too low, the 5 splittings on the surface 0.29 eV (31%) too low and the 3 recombinations 0.28 eV (22%) too high. In rev-vdW-DF2, 29 differences between them of over 0.2 eV (0.87 on average) were 58% off, and 86% had the right sign. So rev-vdW-DF2 missed our pass mark (0.2 eV and 25%, with differences under 50% off and 85% right in sign). RPBE met it. Trends between faces are barely tested. No measured case had a halogen, a precursor or a large ligand, or was on Mo or a silicide.", "A random 162 steps were searched again on PET-MAD alone, about three times as hard and from another seed. In rev-vdW-DF2 its top was over 0.1 eV lower (about 14% of a typical barrier) in 24, and that much higher in 11. Only 10 of the lower ones were converged saddles that lead to the products, and those were at most 0.5 eV lower.", "As a test of the program alone, VASP made r²SCAN+rVV10 single points on the same structures for 1099 steps of smaller fragments without spin. Its barriers differed from our DFT code's by a mean 0.004 eV (0.6% of their mean size), and by at most 0.03."], "outcome": "The top is a saddle that was converged on DFT's forces, with a negative curvature along its mode. DFT relaxations from its two sides gave the structures before and after it. Those could stop at 0.05 eV/Å, so either may be a shelf and no true minimum.", "top_above_the_reactants_eV": {"rev-vdW-DF2": 0.63, "r²SCAN+rVV10": 0.63, "optB88-vdW": 0.65, "RPBE": 0.65, "range": "0.02 eV, 3% of their mean size (0.02 eV without RPBE)"}, "reaction_energy_eV": {"rev-vdW-DF2": -1.0, "r²SCAN+rVV10": -1.11, "optB88-vdW": -0.99, "RPBE": -1.02, "range": "0.12 eV, 12% of their mean size (0.12 eV without RPBE)", "signs": "agree"}, "rates": {"about": "By transition-state theory, at kT/h over the highest in free energy of the top and the two sides, with no tunnelling, diffusion or count of equivalent paths. Where two fragments meet, a constant is per site, and is to be multiplied by both coverages. The adsorbate's atoms vibrate harmonically on a rigid slab, with imaginary modes and those under 50 cm⁻¹ raised to that, which understates the entropy of what is loosely bound.", "°C": [200, 300, 400], "forward": {"rev-vdW-DF2_zero_point_change_to_the_top_eV": -0.04, "rev-vdW-DF2_prefactor_over_the_top_at_300_°C_per_s": "4.9e+12", "log10_rate_constant_per_s": {"rev-vdW-DF2": [6.3, 7.5, 8.3], "r²SCAN+rVV10": [6.4, 7.5, 8.3], "optB88-vdW": [6.2, 7.3, 8.2], "RPBE": [6.1, 7.3, 8.1], "range": [0.3, 0.2, 0.2], "range_without_RPBE": [0.2, 0.2, 0.1]}}, "backward": {"rev-vdW-DF2_zero_point_change_to_the_top_eV": 0.0, "rev-vdW-DF2_prefactor_over_the_top_at_300_°C_per_s": "7.3e+12", "log10_rate_constant_per_s": {"rev-vdW-DF2": [-4.5, -1.5, 0.7], "r²SCAN+rVV10": [-5.6, -2.4, -0.1], "optB88-vdW": [-4.5, -1.5, 0.7], "RPBE": [-5.0, -1.8, 0.4], "range": [1.1, 0.9, 0.8], "range_without_RPBE": [1.1, 0.9, 0.8]}}}, "in_rev-vdW-DF2": {"apart": {"CHCCHC(C)CHC*": "C to 4 Ru (×2); C to 1 Ru (×3); C to 3 Ru (×2)", "CH*": "C to 4 Ru", "CCHC(C)CHC*": "C to 3 Ru; C to 1 Ru (×3); C to 4 Ru (×2)"}, "along_the_path": {"before": {"eV_against_the_top_on_the_structures_mesh": -0.55, "parting_C8–C9_Å": 1.41, "bonded": "C to 4 Ru (×2); C to 1 Ru (×3); C to 2 Ru (×2)"}, "top": {"eV_against_the_top_on_the_structures_mesh": 0.0, "parting_C8–C9_Å": 1.78, "bonded": "C to 4 Ru (×2); C to 1 Ru (×3); C to 3 Ru; C to 2 Ru"}, "after": {"eV_against_the_top_on_the_structures_mesh": -1.14, "parting_C8–C9_Å": 2.71, "bonded": "C to 4 Ru (×3); C to 1 Ru (×3); C to 3 Ru"}}, "at_the_top": {"bonds_to_the_slab_Å": {"C1–Ru(s)": [2.09, 2.1, 2.2, 2.32], "C2–Ru(s)": [2.23], "C4–Ru(s)": [2.19], "C5–Ru(s)": [2.1, 2.13, 2.17, 2.21], "C6–Ru(s)": [2.34], "C8–Ru(s)": [2.08, 2.08, 2.17], "C9–Ru(s)": [2.03, 2.06]}, "own_bonds_Å": {"C1–C2": 1.45, "C2–C4": 1.46, "C4–C5": 1.47, "C4–C6": 1.49, "C6–C8": 1.44, "C8–C9": 1.78}, "bader_charge_e": -1.92, "bader_charges_e": {"C1": -0.53, "C2": -0.08, "C4": -0.05, "C5": -0.54, "C6": -0.06, "C8": -0.39, "C9": -0.47}, "work_function_eV": {"clean": 5.2, "with_it": 4.59}, "d_band_centre_of_the_bonded_atoms_when_clean_eV": -1.38, "largest_move_of_a_slab_atom_Å": 0.2, "wavenumbers_cm-1": "427i 226 254 264 347 368 386 418 425 467 495 524 542 550 624 674 767 785 833 874 906 1093 1111 1131 1176 1281 1299 2996 3028 3036", "structure_Å": "C1 0.00 0.00 0.99; C2 0.95 0.63 1.88; H3 1.65 0.04 2.50; C4 1.12 2.08 1.78; C5 0.18 2.74 0.87; C6 2.42 2.75 2.08; H7 3.02 2.40 2.93; C8 2.73 3.93 1.32; C9 4.50 4.07 1.17; H10 4.92 4.03 2.19; Ru(s) 1.36 1.23 -0.23; Ru(s) 1.34 -1.42 -0.26; Ru(s) -1.29 1.36 0.06; Ru(s) -1.29 -1.38 0.09; Ru(s) 1.39 4.07 -0.27; Ru(s) -1.25 4.04 0.06; Ru(s) 3.66 2.52 0.11; Ru(s) 3.56 5.50 0.09"}}, "run_times": ["a search for a fragment's poses with the learned potential PET-MAD (66 atoms): 408 s on 16 vCPUs (AMD EPYC).", "a search for a step's saddles with the learned potential PET-MAD (66 atoms): 494 s on 16 vCPUs (AMD EPYC).", "rev-vdW-DF2 search for a saddle and its ends in our DFT code, with the learned potential PET-MAD choosing the steps (66 atoms): 350 s on 16 vCPUs (AMD EPYC).", "rev-vdW-DF2 relaxation of a slab in our DFT code (56 atoms): 27 s on 16 vCPUs (AMD EPYC).", "rev-vdW-DF2 single point on a slab in our DFT code, with a search for lower electronic states, 3 runs (56 to 66 atoms): 19 to 305 s each on 16 vCPUs (AMD EPYC, Intel Xeon).", "r²SCAN+rVV10 single point on a slab in our DFT code, with a search for lower electronic states, 2 runs (56 to 66 atoms): 127 to 134 s each on 16 vCPUs (AMD EPYC).", "optB88-vdW single point on a slab in our DFT code, with a search for lower electronic states, 2 runs (56 to 66 atoms): 45 to 51 s each on 16 vCPUs (AMD EPYC).", "RPBE single point on a slab in our DFT code, with a search for lower electronic states, 2 runs (56 to 66 atoms): 47 to 65 s each on 16 vCPUs (AMD EPYC, Intel Xeon).", "searches for saddles and their ends with a learned potential, and not DFT (66 atoms): 22 s on one shared H100.", "rev-vdW-DF2 force constants of an adsorbate by finite differences in our DFT code, 2 runs (66 atoms): 298 to 313 s each on 16 vCPUs (AMD EPYC)."]}